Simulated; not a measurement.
{"series": "added Br (1/4 for each (1×1) cell), on bare fcc (100) faces of the class: metal", "what_changes": "the material, and with it the slab's cell and thickness", "about": "These values are gathered from the members' own records, and the series may have further members that aren't given here. A pair of members is compared in the methods that have both. The methods disagree on it if two put it in opposite orders, each by more than any stated margin, and it's otherwise too close to tell if one is within that margin. Signs are counted likewise. A percentage is null where the mean size is within the margin. Agreement between methods doesn't show that they're right.", "quantities": [{"quantity": "the mean energy of 1/2 Br₂(g) → Br(surface), in eV", "methods_and_checks": ["r²SCAN+rVV10, on the lowest structures that a search on learned potentials and DFT's relaxations found. A mean or a change counts from the starting surface. RPBE and rev-vdW-DF2 are single points on the r²SCAN+rVV10 structures and lattice, and of those only rev-vdW-DF2 has dispersion. The cell keeps the untreated lattice, so a modified layer can be strained. Energies have no zero-point, thermal or spin–orbit terms, and none is a barrier. Against measurements, r²SCAN+rVV10 overbound atoms on metals by a mean 12% of their bonds (28% for halogens), where RPBE erred by 5%, and its shifts of levels were off by 38%. Both missed our marks."], "members": [{"member": "bare Ag(100), at 3.0 per nm²", "note": "The added atoms lie on the surface, and break none of its back bonds.", "r²SCAN+rVV10": -2.11, "RPBE": -1.31, "rev-vdW-DF2": -1.75}, {"member": "bare Al(100), at 3.1 per nm²", "note": "Back bonds broken in the cell: 13. Added atoms that lie beneath a neighbour: 0. Atoms other than H, N, O, S and halogens that lie over 1.2 Å from the starting places that they best match: 2 Al (up to 4.8 Å; 2 lifted by over 1.5 Å, and at most 1.6). New bonds among the surface's own atoms: 6 Al–Al.", "r²SCAN+rVV10": -2.04, "RPBE": -1.61, "rev-vdW-DF2": -1.86}, {"member": "bare Au(100), at 3.0 per nm²", "note": "The added atoms lie on the surface, and break none of its back bonds.", "r²SCAN+rVV10": -1.57, "RPBE": -0.77, "rev-vdW-DF2": -1.28}, {"member": "bare Cu(100), at 3.9 per nm²", "note": "The added atoms lie on the surface, and break none of its back bonds.", "r²SCAN+rVV10": -2.4, "RPBE": -1.55, "rev-vdW-DF2": -2.02}, {"member": "bare Ir(100), at 3.4 per nm²", "note": "The added atoms lie on the surface, and break none of its back bonds.", "r²SCAN+rVV10": -2.3, "RPBE": -1.48, "rev-vdW-DF2": -2.01}, {"member": "bare Pd(100), at 3.3 per nm²", "note": "The added atoms lie on the surface, and break none of its back bonds. Its own record lists a doubt.", "r²SCAN+rVV10": -2.49, "RPBE": -1.58, "rev-vdW-DF2": -2.18}, {"member": "bare Rh(100), at 3.5 per nm²", "note": "The added atoms lie on the surface, and break none of its back bonds. Its own record lists a doubt.", "r²SCAN+rVV10": -2.77, "RPBE": -1.82, "rev-vdW-DF2": -2.42}], "agreement": {"margin": 0.03, "all methods": {"on_each_member's_sign": {"agree": 7, "disagree": 0}, "on_each_pair's_order": {"agree": 15, "disagree": 3, "too_close_to_tell": 3}}, "RPBE against r²SCAN+rVV10": {"on_each_member's_sign": {"agree": 7, "disagree": 0}, "on_each_pair's_order": {"agree": 16, "disagree": 3, "too_close_to_tell": 2}, "mean_difference": 0.794, "mean_absolute_difference_as_percent_of_the_mean_size": 35.5, "mean_absolute_difference_in_changes_between_members_as_percent_of_their_mean_size": 38.2}, "rev-vdW-DF2 against r²SCAN+rVV10": {"on_each_member's_sign": {"agree": 7, "disagree": 0}, "on_each_pair's_order": {"agree": 19, "disagree": 1, "too_close_to_tell": 1}, "mean_difference": 0.309, "mean_absolute_difference_as_percent_of_the_mean_size": 13.8, "mean_absolute_difference_in_changes_between_members_as_percent_of_their_mean_size": 16.7}}}, {"quantity": "the change of the work function, in eV", "methods_and_checks": [{"for": ["bare Ag(100), at 3.0 per nm²", "bare Au(100), at 3.0 per nm²", "bare Cu(100), at 3.9 per nm²", "bare Ir(100), at 3.4 per nm²", "bare Pd(100), at 3.3 per nm²", "bare Rh(100), at 3.5 per nm²"], "about": "r²SCAN+rVV10, on the lowest structures that a search on learned potentials and DFT's relaxations found. A mean or a change counts from the starting surface. RPBE and rev-vdW-DF2 are single points on the r²SCAN+rVV10 structures and lattice, and of those only rev-vdW-DF2 has dispersion. The cell keeps the untreated lattice, so a modified layer can be strained. Energies have no zero-point, thermal or spin–orbit terms, and none is a barrier. Against measurements, r²SCAN+rVV10 overbound atoms on metals by a mean 12% of their bonds (28% for halogens), where RPBE erred by 5%, and its shifts of levels were off by 38%. Both missed our marks."}, {"for": ["bare Al(100), at 3.1 per nm²"], "about": "r²SCAN+rVV10, on the lowest structures that a search on learned potentials and DFT's relaxations found. A mean or a change counts from the starting surface. RPBE and rev-vdW-DF2 are single points on the r²SCAN+rVV10 structures and lattice, and of those only rev-vdW-DF2 has dispersion. The cell keeps the untreated lattice, so a modified layer can be strained. Energies have no zero-point, thermal or spin–orbit terms, and none is a barrier. Against measurements, r²SCAN+rVV10 overbound atoms on metals by a mean 12% of their bonds (28% for halogens), where RPBE erred by 5%, and its shifts of levels were off by 38%. Both missed our marks. A rebuilt layer's shift of levels depends on the structure that its search ended in, which all the methods share. In 76 such layers a second search moved it by a mean 22% (0.24 eV) in r²SCAN+rVV10, and by up to 2 eV, with a change of sign. It moved 78 plain overlayers' shifts by a mean 4%, and seven of those by 0.05 to 0.5 eV."}], "members": [{"member": "bare Ag(100), at 3.0 per nm²", "r²SCAN+rVV10": 0.75, "RPBE": 0.75, "rev-vdW-DF2": 0.64}, {"member": "bare Al(100), at 3.1 per nm²", "r²SCAN+rVV10": 0.63, "RPBE": 0.63, "rev-vdW-DF2": 0.64}, {"member": "bare Au(100), at 3.0 per nm²", "r²SCAN+rVV10": 0.49, "RPBE": 0.47, "rev-vdW-DF2": 0.35}, {"member": "bare Cu(100), at 3.9 per nm²", "r²SCAN+rVV10": 0.18, "RPBE": 0.2, "rev-vdW-DF2": 0.13}, {"member": "bare Ir(100), at 3.4 per nm²", "r²SCAN+rVV10": -0.65, "RPBE": -0.62, "rev-vdW-DF2": -0.69}, {"member": "bare Pd(100), at 3.3 per nm²", "note": "Its own record lists a doubt.", "r²SCAN+rVV10": -0.06, "RPBE": -0.13, "rev-vdW-DF2": -0.26}, {"member": "bare Rh(100), at 3.5 per nm²", "note": "Its own record lists a doubt.", "r²SCAN+rVV10": -0.52, "RPBE": -0.51, "rev-vdW-DF2": -0.62}], "agreement": {"margin": 0.03, "all methods": {"on_each_member's_sign": {"agree": 7, "disagree": 0}, "on_each_pair's_order": {"agree": 20, "disagree": 0, "too_close_to_tell": 1}}, "RPBE against r²SCAN+rVV10": {"on_each_member's_sign": {"agree": 7, "disagree": 0}, "on_each_pair's_order": {"agree": 21, "disagree": 0}, "mean_difference": -0.00429, "mean_absolute_difference_as_percent_of_the_mean_size": 4.6, "mean_absolute_difference_in_changes_between_members_as_percent_of_their_mean_size": 5.5}, "rev-vdW-DF2 against r²SCAN+rVV10": {"on_each_member's_sign": {"agree": 7, "disagree": 0}, "on_each_pair's_order": {"agree": 20, "disagree": 0, "too_close_to_tell": 1}, "mean_difference": -0.09, "mean_absolute_difference_as_percent_of_the_mean_size": 19.8, "mean_absolute_difference_in_changes_between_members_as_percent_of_their_mean_size": 12.6}}}]}